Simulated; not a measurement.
{"material": "amorphous SiO₂/largely crystalline HfO₂ with an oxide layer of 50% B and 50% Bi", "family": "dipole layers between amorphous silica and largely crystalline hafnia", "design": {"dopant": "Bi", "codopant": "B", "share": 50}, "added_cations_1e14_per_cm2": {"B": 3.63, "Bi": 3.63}, "method": "Learned potentials made this structure. NEP89 quenched the two films, and PET-MAD relaxed them, and then, with every mass set to 25 u, melted the middle of the stack at 5000 K, held it at 3200 K for 4.5 ps, cooled it to 1400 K in 9 ps and then to 100 K, and relaxed it. r²SCAN at 500 eV (PAW, Γ point, dipole correction) then relaxed it for up to 12 steps, towards 0.12 eV/Å. Atoms tagged 0 stayed where the potentials put them, and those tagged 2 moved as one body. The undoped stacks' and crystalline oxides' values were calculated beforehand in the DFT code, with the same PAW files. A threshold shift is the vacuum step of a blank, which is the same stack with a layer of HfO₂, less this stack's.", "check_against_measurements": "This method missed its check: for six elements, differences between mean shifts were 0.32 V off, where 0.25 was allowed and predicting no change gives 0.44. That supports a large change's direction, and not its size. The other quantities are unchecked. No measured shift was compared for B. No measured shift was compared for Bi.", "limits": "There is no silicon channel, gate metal or fixed charge, and the layer was put at the interface by hand. The potentials have no explicit long-range electrostatics. PET-MAD's energies favour large dipoles more than r²SCAN's do, so it probably exaggerates differences between layers. The slab's free faces can set its gap. The melt's height is fixed by an assumed volume for each oxide, which the added thickness mostly repeats.", "note": "This is one small glass. Its step scatters from glass to glass by 0.6 to 1.2 V, depending on the layer, so only the mean of many is a prediction. A state's shares are as the DFT code divides it among the atoms, and another division would give other shares.", "zero_of_the_shifts": "The blank only adds HfO₂ to HfO₂, which should shift nothing, yet its vacuum step lies 0.26 ± 0.05 V from that of the stack with no layer, for an unknown cause. So the zero of these shifts is unsure by about that much, and those from the blank were mostly more negative than the measured ones.", "threshold_shift_of_all_cells_V": {"mean": -0.601, "standard_error": 0.066, "cells": 128, "mean_from_the_stack_with_no_layer": -0.336}, "r2SCAN": {"vacuum_step_hafnia_less_silica_eV": -0.471, "slab_gap_eV": 3.58, "highest_filled_state_shares": {"O": 0.95, "Si": 0.0, "Hf": 0.05, "Bi": 0.0, "B": 0.0}, "lowest_empty_state_shares": {"O": 0.46, "Si": 0.01, "Hf": 0.06, "Bi": 0.46, "B": 0.01}, "threshold_shift_V": -0.898, "largest_force_left_eV_per_angstrom": 0.106, "dopants": {"B": {"effective_coordination_number": 3.17, "oxygen_bond_angstrom": 1.399, "share_of_its_oxygens_on_Si": 0.23, "share_of_its_oxygens_on_Hf": 0.77}, "Bi": {"effective_coordination_number": 3.22, "oxygen_bond_angstrom": 2.154, "share_of_its_oxygens_on_Si": 0.15, "share_of_its_oxygens_on_Hf": 0.77}}, "Si_O_Si_bridges": 44, "oxygens_on_one_Si": 9, "O_O_bonds": 0}, "structure_from_the_learned_potentials": {"cell_angstrom": [10.5, 10.5, 29.0], "elements": "O O Si O O O O Si Si O O Si O O O Si O O Si Si Si O O Si O O O Si O O Si Si O O O O O Si Si O O O Si Si O O Si O O Si O O O O O O O O O Si O Si Si O O O O Si Si O O Si Hf O O O Hf Hf O O O Hf O Hf O Hf Hf O O Hf Hf O O O O Hf O O O O Hf Hf O Hf Hf O O O O O O O O O Hf Hf Hf Hf O O O O O Hf O O Hf O O O O Hf O O O Hf Hf O O O Hf O O O O O Bi O B O O O O O O O B Bi Bi O Bi B B O", "tags": "10001011101011000110110111110011001110110101000100010101111001010000100011221212111121222222212221121212211211221112122212211111111212221122122111111111111111111111", "positions_angstrom": [[9.807, 2.54, 10.696], [0.514, 7.755, 7.964], [7.578, 5.099, 6.003], [5.448, 2.96, 7.357], [10.364, 10.357, 10.885], [6.96, 9.418, 5.786], [9.793, 7.821, 11.83], [9.27, 3.435, 11.958], [2.544, 0.628, 9.304], [1.35, 4.02, 5.418], [1.195, 9.409, 12.924], [0.034, 3.964, 6.403], [1.234, 1.54, 9.334], [4.01, 9.59, 12.784], [3.249, 5.728, 5.649], [6.077, 6.374, 8.257], [7.47, 6.648, 5.429], [9.986, 6.189, 9.801], [10.275, 1.18, 9.952], [3.808, 7.034, 6.413], [6.32, 2.544, 11.96], [7.671, 3.499, 11.824], [5.039, 7.69, 5.584], [7.542, 10.273, 12.404], [1.38, 6.352, 11.746], [7.515, 10.157, 10.772], [6.114, 1.761, 10.492], [5.021, 4.97, 10.615], [6.71, 7.757, 7.69], [0.316, 5.029, 7.594], [6.342, 0.3, 9.779], [3.824, 9.543, 11.142], [4.504, 6.445, 7.787], [2.979, 3.756, 7.49], [7.409, 1.335, 12.848], [2.854, 0.298, 10.861], [9.673, 5.027, 12.057], [4.164, 3.02, 8.314], [10.294, 6.35, 11.387], [8.975, 9.865, 13.023], [4.05, 3.232, 5.166], [2.061, 6.175, 9.271], [5.555, 2.891, 5.751], [10.284, 9.353, 12.175], [9.461, 0.794, 8.597], [3.743, 1.508, 8.722], [9.966, 0.881, 7.067], [5.111, 9.773, 10.178], [0.534, 10.145, 6.755], [2.902, 4.169, 5.899], [2.411, 9.718, 8.494], [6.053, 5.985, 9.846], [6.595, 4.036, 5.239], [5.428, 4.045, 11.869], [0.008, 2.388, 6.791], [6.349, 9.492, 13.188], [2.337, 5.406, 16.139], [3.838, 5.83, 11.281], [3.074, 8.189, 10.742], [0.559, 6.25, 8.605], [9.084, 4.483, 5.837], [10.479, 0.683, 16.534], [1.488, 8.949, 7.408], [4.405, 3.93, 9.582], [8.576, 0.774, 6.257], [6.12, 1.372, 5.576], [6.996, 5.216, 7.538], [7.029, 0.372, 6.512], [2.589, 6.661, 10.726], [2.605, 8.134, 6.523], [6.599, 0.377, 8.136], [6.583, 7.89, 6.065], [8.419, 2.072, 14.664], [4.682, 10.08, 14.913], [6.506, 5.515, 23.826], [1.587, 0.267, 22.02], [4.39, 3.455, 19.648], [2.698, 9.014, 22.302], [8.76, 6.813, 17.949], [9.364, 3.765, 21.821], [9.209, 0.075, 17.441], [1.913, 7.194, 16.891], [0.195, 5.527, 20.38], [1.73, 0.367, 19.352], [4.064, 2.017, 23.79], [2.254, 10.065, 14.493], [0.111, 0.264, 23.407], [4.117, 0.268, 21.826], [9.312, 2.017, 23.781], [2.701, 2.017, 22.311], [7.948, 5.514, 22.298], [9.311, 5.52, 23.777], [6.507, 9.01, 23.826], [2.856, 1.922, 20.162], [1.255, 2.015, 23.834], [5.362, 0.261, 23.411], [4.114, 3.764, 21.827], [6.283, 5.951, 16.626], [5.489, 1.935, 19.948], [6.833, 3.762, 22.019], [4.297, 7.164, 19.704], [5.361, 7.262, 23.404], [3.004, 9.298, 20.11], [5.362, 3.763, 23.412], [7.95, 2.014, 22.304], [8.164, 5.712, 20.192], [5.415, 5.52, 19.721], [1.584, 3.765, 22.021], [2.947, 1.582, 14.922], [1.16, 6.858, 18.794], [9.361, 7.264, 21.815], [6.834, 0.263, 22.017], [4.594, 4.24, 14.972], [8.968, 5.88, 15.735], [9.773, 3.554, 19.799], [0.109, 3.765, 23.41], [4.434, 5.011, 16.8], [2.698, 5.516, 22.304], [1.253, 5.517, 23.828], [9.365, 0.268, 21.819], [10.499, 7.478, 16.458], [4.112, 7.262, 21.82], [6.506, 2.011, 23.83], [4.888, 0.011, 19.787], [8.279, 2.054, 20.271], [0.145, 1.662, 19.641], [9.001, 0.241, 19.673], [5.702, 3.862, 17.975], [8.619, 3.89, 18.254], [5.551, 8.65, 19.639], [7.373, 0.772, 16.01], [0.109, 7.264, 23.402], [8.33, 8.901, 20.214], [1.58, 7.265, 22.01], [4.064, 9.013, 23.776], [7.948, 9.014, 22.296], [7.232, 5.239, 18.469], [1.304, 0.887, 17.437], [6.832, 7.264, 22.009], [1.256, 9.012, 23.826], [9.738, 7.371, 19.759], [9.313, 9.015, 23.772], [4.062, 5.517, 23.782], [7.123, 0.259, 18.397], [3.395, 3.387, 17.691], [5.152, 1.971, 13.041], [1.442, 3.513, 16.812], [0.224, 9.448, 19.515], [1.341, 5.567, 19.516], [9.854, 2.101, 16.056], [3.801, 6.797, 17.758], [9.755, 2.754, 13.328], [0.99, 4.309, 18.682], [2.54, 8.634, 15.732], [3.906, 0.29, 18.054], [0.427, 10.398, 15.227], [7.792, 0.373, 17.244], [4.772, 1.288, 16.376], [3.567, 3.214, 13.482], [2.695, 5.492, 20.107], [7.181, 5.632, 14.75], [9.392, 6.752, 16.698], [5.094, 9.787, 13.668], [7.373, 3.603, 14.979]]}, "structure_after_r2SCAN": {"cell_angstrom": [10.5, 10.5, 29.0], "elements": "O O Si O O O O Si Si O O Si O O O Si O O Si Si Si O O Si O O O Si O O Si Si O O O O O Si Si O O O Si Si O O Si O O Si O O O O O O O O O Si O Si Si O O O O Si Si O O Si Hf O O O Hf Hf O O O Hf O Hf O Hf Hf O O Hf Hf O O O O Hf O O O O Hf Hf O Hf Hf O O O O O O O O O Hf Hf Hf Hf O O O O O Hf O O Hf O O O O Hf O O O Hf Hf O O O Hf O O O O O Bi O B O O O O O O O B Bi Bi O Bi B B O", "tags": "10001011101011000110110111110011001110110101000100010101111001010000100011221212111121222222212221121212211211221112122212211111111212221122122111111111111111111111", "positions_angstrom": [[9.788, 2.465, 10.707], [0.514, 7.755, 7.964], [7.578, 5.099, 6.003], [5.448, 2.96, 7.357], [10.407, 10.274, 10.823], [6.96, 9.418, 5.786], [9.776, 7.746, 11.802], [9.363, 3.357, 12.007], [2.558, 0.617, 9.315], [1.35, 4.02, 5.418], [1.333, 9.228, 12.712], [0.034, 3.964, 6.403], [1.249, 1.528, 9.366], [4.1, 9.43, 12.692], [3.249, 5.728, 5.649], [6.077, 6.374, 8.257], [7.47, 6.648, 5.429], [10.001, 6.14, 9.802], [10.286, 1.128, 9.954], [3.808, 7.034, 6.413], [6.412, 2.479, 11.935], [7.755, 3.466, 11.984], [5.039, 7.69, 5.584], [7.629, 10.17, 12.33], [1.423, 6.375, 11.714], [7.599, 10.087, 10.698], [6.265, 1.762, 10.432], [5.058, 4.928, 10.62], [6.71, 7.757, 7.69], [0.316, 5.029, 7.594], [6.421, 0.28, 9.763], [3.891, 9.476, 11.065], [4.504, 6.445, 7.787], [2.979, 3.756, 7.49], [7.486, 1.228, 12.774], [2.912, 0.24, 10.849], [9.799, 4.933, 12.056], [4.164, 3.02, 8.314], [10.337, 6.291, 11.387], [9.069, 9.812, 12.97], [4.05, 3.232, 5.166], [2.069, 6.142, 9.24], [5.555, 2.891, 5.751], [10.356, 9.254, 12.111], [9.461, 0.794, 8.597], [3.743, 1.508, 8.722], [9.966, 0.881, 7.067], [5.177, 9.775, 10.133], [0.534, 10.145, 6.755], [2.902, 4.169, 5.899], [2.411, 9.718, 8.494], [6.058, 5.972, 9.84], [6.595, 4.036, 5.239], [5.521, 3.983, 11.827], [0.008, 2.388, 6.791], [6.446, 9.338, 13.06], [2.375, 5.034, 15.876], [3.854, 5.761, 11.284], [3.194, 8.117, 10.602], [0.559, 6.25, 8.605], [9.084, 4.483, 5.837], [10.57, 0.235, 16.321], [1.488, 8.949, 7.408], [4.408, 3.914, 9.583], [8.576, 0.774, 6.257], [6.12, 1.372, 5.576], [6.996, 5.216, 7.538], [7.029, 0.372, 6.512], [2.636, 6.616, 10.686], [2.605, 8.134, 6.523], [6.599, 0.377, 8.136], [6.583, 7.89, 6.065], [8.551, 1.832, 14.591], [4.802, 9.828, 14.825], [6.584, 5.093, 23.524], [1.665, -0.155, 21.718], [4.475, 3.057, 19.382], [2.776, 8.592, 22.0], [8.814, 6.423, 17.649], [9.442, 3.344, 21.52], [9.292, -0.438, 17.158], [1.936, 6.834, 16.577], [0.261, 5.116, 20.09], [1.81, -0.07, 19.105], [4.142, 1.595, 23.489], [2.377, 9.812, 14.329], [0.19, -0.158, 23.106], [4.195, -0.154, 21.524], [9.391, 1.595, 23.48], [2.779, 1.595, 22.009], [8.026, 5.093, 21.996], [9.389, 5.098, 23.476], [6.586, 8.588, 23.525], [2.957, 1.496, 19.867], [1.333, 1.593, 23.532], [5.441, -0.16, 23.109], [4.193, 3.342, 21.525], [6.315, 5.662, 16.426], [5.603, 1.563, 19.698], [6.912, 3.341, 21.718], [4.335, 6.858, 19.408], [5.439, 6.84, 23.103], [3.109, 8.85, 19.794], [5.44, 3.341, 23.11], [8.028, 1.592, 22.002], [8.216, 5.262, 19.894], [5.407, 5.157, 19.296], [1.662, 3.343, 21.719], [3.049, 1.347, 14.752], [1.212, 6.425, 18.478], [9.44, 6.842, 21.513], [6.912, -0.158, 21.715], [4.698, 4.02, 14.806], [8.934, 5.789, 15.308], [9.839, 3.151, 19.49], [0.187, 3.343, 23.108], [4.502, 4.721, 16.662], [2.776, 5.095, 22.003], [1.332, 5.096, 23.526], [9.444, -0.153, 21.518], [10.531, 7.227, 16.2], [4.19, 6.84, 21.519], [6.585, 1.589, 23.529], [5.02, -0.356, 19.517], [8.374, 1.638, 19.963], [0.228, 1.237, 19.29], [9.084, -0.183, 19.39], [5.815, 3.421, 17.667], [8.714, 3.505, 17.93], [5.657, 8.268, 19.379], [7.491, 0.42, 15.77], [0.187, 6.842, 23.1], [8.409, 8.479, 19.915], [1.659, 6.843, 21.708], [4.142, 8.591, 23.475], [8.026, 8.592, 21.995], [7.324, 4.842, 18.164], [1.447, 0.294, 17.164], [6.91, 6.842, 21.707], [1.334, 8.59, 23.525], [9.823, 6.959, 19.46], [9.391, 8.594, 23.47], [4.14, 5.096, 23.48], [7.214, -0.15, 18.127], [3.484, 3.02, 17.444], [5.215, 1.834, 12.912], [1.55, 3.114, 16.535], [0.313, 9.007, 19.264], [1.406, 5.148, 19.224], [9.959, 1.71, 16.016], [3.811, 6.53, 17.466], [9.913, 2.632, 13.328], [1.059, 3.88, 18.394], [2.61, 8.26, 15.405], [4.096, -0.046, 17.778], [0.49, 10.108, 14.927], [7.896, -0.059, 16.979], [4.978, 1.075, 16.227], [3.583, 2.992, 13.384], [2.752, 5.079, 19.809], [7.098, 5.307, 14.498], [9.402, 6.501, 16.375], [5.198, 9.587, 13.574], [7.477, 3.326, 14.953]]}, "run_times": ["melt and quench of 2 cells with the learned potential PET-MAD, 64 runs (164 atoms): 2,165 to 8,249 s each on 4 vCPUs (AMD EPYC, Intel Xeon).", "r²SCAN relaxation, 128 runs (164 atoms): 113 to 926 s each on 16 vCPUs (AMD EPYC, Intel Xeon).", "HSE06 single point, 4 runs (164 atoms): 850 to 1,168 s each on 16 vCPUs (Intel Xeon)."]}